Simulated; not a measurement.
{"formula": "C16H8Fe3N2O9S2", "space_group": "P-1", "property": "orbital make-up of the electronic states", "method": {"name": "r²SCAN+rVV10, with Löwdin's projections of the states", "program": "our DFT code", "known_error": "In our tests on 61 crystals, our DFT code and VASP agreed within 0.05 eV on a centre and 1 point on a share nine times in ten, but another choice of orbitals often changes a share by 10 to 60% of itself, and typically moves a centre by 0.1 eV, or by 0.3 for an early metal's d and 0.7 for a metal's p."}, "notes": ["Our DFT code projects the states on free atoms' orbitals, made orthogonal by Löwdin's method, and our own script averages over energy, so counts and shares are approximate.", "A shell's centre is the mean energy of the middle 80% of its filled states, over all its element's atoms, and its marks are the means around their 10% and 90% points. Its count includes its share of the bonds, so a formally empty shell has one too.", "Energies are from the valence-band top, and states are counted down to −12 eV. A shell may have gaps between its marks, so its centre is a mean and needn't be a level. Weight in a distant band can pull a mark far out, and the centre too.", "The shares of the highest filled and the lowest empty state are means over any states that are degenerate with them. Those within 0.3 eV can differ, since a flatter band nearby can outweigh that state.", "The rest of the states lies in shells that aren't named, such as most elements' outer s, or in no orbital, as between the atoms. Most metals' empty p shells aren't projected on, so their neighbours' counts and shares take in part of that weight."], "caution": "Some of these results are doubtful; see the notes after them.", "values": {"filled_shells": {"N 2p": {"electrons_per_atom": 3.2, "centre_eV": -6.19, "lower_mark_eV": -10.2, "upper_mark_eV": -2.1}, "H 1s": {"electrons_per_atom": 0.6, "centre_eV": -6.14, "lower_mark_eV": -9.8, "upper_mark_eV": -3.3}, "Fe 3d": {"electrons_per_atom": 6.8, "centre_eV": -2.26, "lower_mark_eV": -6.3, "upper_mark_eV": -0.7}, "C 2p": {"electrons_per_atom": 2.4, "centre_eV": -5.8, "lower_mark_eV": -8.8, "upper_mark_eV": -1.7}, "O 2p": {"electrons_per_atom": 4.4, "centre_eV": -6.52, "lower_mark_eV": -9.3, "upper_mark_eV": -2.9}, "S 3p": {"electrons_per_atom": 4.5, "centre_eV": -2.89, "lower_mark_eV": -5.2, "upper_mark_eV": -1.0}}, "shares_within_0.3_eV_of_the_valence_band_top_percent": {"C 2p": 57, "O 2p": 17, "Fe 3d": 15, "N 2p": 5, "S 3p": 3, "H 1s": 2, "the rest": 2}, "shares_within_0.3_eV_of_the_conduction_band_bottom_percent": {"Fe 3d": 46, "S 3p": 21, "C 2p": 14, "O 2p": 6, "the rest": 13}, "shares_of_the_highest_filled_state_percent": {"C 2p": 60, "O 2p": 20, "Fe 3d": 9, "N 2p": 5, "H 1s": 3, "S 3p": 2, "the rest": 2}, "shares_of_the_lowest_empty_state_percent": {"Fe 3d": 46, "S 3p": 21, "C 2p": 14, "O 2p": 6, "the rest": 13}}, "structure": {"cell": {"a": 8.814, "b": 11.059, "c": 12.414, "alpha": 111.25, "beta": 109.23, "gamma": 97.48}, "sites": [["N", "2i", 0.0282, 0.2793, 0.007], ["N", "2i", 0.1583, 0.2444, 0.1679], ["H", "2i", 0.0102, 0.1012, 0.7595], ["H", "2i", 0.0405, 0.6803, 0.0469], ["H", "2i", 0.1431, 0.9137, 0.742], ["H", "2i", 0.203, 0.2532, 0.2571], ["H", "2i", 0.3089, 0.0283, 0.1419], ["H", "2i", 0.3227, 0.8089, 0.0679], ["H", "2i", 0.4586, 0.7612, 0.9907], ["H", "2i", 0.4985, 0.9337, 0.095], ["Fe", "2i", 0.0546, 0.4888, 0.2469], ["Fe", "2i", 0.2424, 0.7354, 0.4038], ["Fe", "2i", 0.4658, 0.6464, 0.3377], ["C", "2i", 0.0379, 0.7289, 0.3944], ["C", "2i", 0.042, 0.5886, 0.6809], ["C", "2i", 0.0731, 0.085, 0.842], ["C", "2i", 0.0735, 0.3271, 0.1333], ["C", "2i", 0.0853, 0.168, 0.9613], ["C", "2i", 0.1351, 0.5078, 0.8582], ["C", "2i", 0.1471, 0.9807, 0.8324], ["C", "2i", 0.1689, 0.1455, 0.066], ["C", "2i", 0.2323, 0.9595, 0.9389], ["C", "2i", 0.2441, 0.0419, 0.0586], ["C", "2i", 0.2974, 0.8869, 0.3919], ["C", "2i", 0.344, 0.8069, 0.5702], ["C", "2i", 0.3625, 0.2901, 0.5155], ["C", "2i", 0.4013, 0.8399, 0.0247], ["C", "2i", 0.4391, 0.234, 0.7022], ["C", "2i", 0.5174, 0.5018, 0.2571], ["O", "2i", 0.0873, 0.2564, 0.6009], ["O", "2i", 0.0969, 0.6366, 0.6292], ["O", "2i", 0.2556, 0.4977, 0.923], ["O", "2i", 0.2504, 0.2457, 0.419], ["O", "2i", 0.3028, 0.8561, 0.9167], ["O", "2i", 0.3361, 0.9841, 0.3816], ["O", "2i", 0.3774, 0.1537, 0.7244], ["O", "2i", 0.4127, 0.8516, 0.678], ["O", "2i", 0.4485, 0.5941, 0.7907], ["S", "2i", 0.21, 0.6228, 0.2009], ["S", "2i", 0.3048, 0.5454, 0.406]], "relaxed_in": "r²SCAN+rVV10", "starting_structure": "a measured one from the Crystallography Open Database"}, "ground_state": {"method": "r²SCAN+rVV10", "program": "our DFT code", "energy_above_hull_meV_per_atom": 289, "magnetic_order": "none"}, "notes_on_the_results": {"notes": ["What a shell has below the lowest energy that is counted, as in the 2s bands of N, O and F, is left out, so its count can be short. That limit may run through a band here, so the marks and centres of N 2p may depend on it.", "The remaining notes are on the crystal's structure and ground state.", "Its volume ends 7% smaller than in the measured structure from which it began. The calculation leaves out thermal and zero-point expansion.", "In our tests on crystals of molecules, so narrow a gap in r²SCAN+rVV10 was typically 40 to 50% narrower than HSE06's."]}, "run_times": {"this_property": ["Our DFT code, r²SCAN+rVV10 single point with density of states (80 atoms, 36 k-points, 252-point k-mesh for the density of states): 21 min on 16 vCPUs (Intel Xeon)."]}}